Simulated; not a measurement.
{"formula": "NiCo2Nb4Se12", "space_group": "C2/m", "property": "band gap", "method": {"name": "HSE06, without phonons or spin–orbit coupling", "program": "dft", "known_error": "In our tests HSE06 closed several narrow gaps, of up to 0.3 eV, and an optical one of 0.75 eV. A zero can also be false where the real crystal has a lower symmetry."}, "notes": ["The calculation keeps the crystal's symmetry, so it could miss a gap that needs orbitals or charges to order, or atoms to pair."], "structure": {"cell": {"a": 13.03, "b": 3.408, "c": 19.031, "beta": 108.98}, "sites": [["Ni", "2a", 0, 0, 0], ["Co", "4i", 0.2254, 0, 0.2794], ["Nb", "4i", 0.2598, 0, 0.5957], ["Nb", "4i", 0.3833, 0, 0.8545], ["Se", "4i", 0.0418, 0, 0.891], ["Se", "4i", 0.1272, 0, 0.4526], ["Se", "4i", 0.1841, 0, 0.0673], ["Se", "4i", 0.1901, 0, 0.7686], ["Se", "4i", 0.3757, 0, 0.3884], ["Se", "4i", 0.4053, 0, 0.7223]], "relaxed_in": "r²SCAN+rVV10", "starting_structure": "a calculated one from the Open Quantum Materials Database"}, "values": {"band_gap_eV": 0.0}, "ground_state": {"method": "r²SCAN+rVV10", "program": "dft", "energy_above_hull_meV_per_atom": 3, "band_gap_eV": 0.0, "magnetic_order": "none"}, "notes_on_the_results": {"notes": ["The bands touch, cross or nearly do, so any gap is under 0.05 eV.", "The band edges aren't followed once the gap has closed, so how far the bands overlap or have crossed is unknown."]}, "run_times": {"this_property": ["HSE06 single point with band energies (19 atoms, 45 k-points, bands at 12 k-points): 45 s on 32 vCPUs (AMD EPYC).", "HSE06 single point (19 atoms, 45 k-points): 27 s on 32 vCPUs (AMD EPYC).", "Together these used 38 vCPU-minutes."]}}